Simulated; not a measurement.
{"formula": "Rb2TeI4", "space_group": "I4/mmm", "property": "band gap", "method": {"name": "HSE06, without phonons or spin–orbit coupling, but for the values that name the coupling", "program": "dft", "known_error": "In our tests on 150 semiconductors to which it gave 1 to 4 eV, HSE06 missed the measured gap by 0.3 eV on average, and was up to about 1 eV too narrow in ionic ones."}, "notes": ["HSE06's band edges were sought on its k-mesh, at points where the ground state's bands lie at or near their edges, and where its own levels pointed to a narrower gap. So a place that symmetry doesn't fix is usually taken from those bands, and is only rough.", "The change that spin–orbit coupling makes to the gap is from HSE06 made self-consistent with it.", "Coordinates of k are in the reciprocal axes of the conventional cell."], "values": {"band_gap_eV": 2.24, "gap_type": "indirect", "valence_top_at": "zone-boundary point k = (0.5, 0.5, 0.5)", "conduction_bottom_at": "near k = (0.51, 0, 0)", "least_direct_gap_eV": 2.35, "least_direct_gap_at": "near k = (0.53, 0, 0)", "band_gap_with_spin_orbit_eV": 2.22, "least_direct_gap_with_spin_orbit_eV": 2.3}, "structure": {"cell": {"a": 8.342, "c": 9.216}, "sites": [["Rb", "4d", 0, 0.5, 0.25], ["Te", "2a", 0, 0, 0], ["I", "8h", 0.2529, 0.2529, 0]], "relaxed_in": "r²SCAN+rVV10", "starting_structure": "a calculated one from the Alexandria database"}, "ground_state": {"method": "r²SCAN+rVV10", "program": "dft", "energy_above_hull_meV_per_atom": 31, "band_gap_eV": 1.64, "band_gap_with_spin_orbit_eV": 1.62, "magnetic_order": "none"}, "run_times": {"this_property": ["HSE06 single point with band energies, 2 runs (7 atoms): 8 s (3×3×3 k-mesh, bands at 6 k-points) and 8 s (16 k-points, bands at 2 k-points) on 16 vCPUs (AMD EPYC).", "HSE06+SOC single point with band energies (7 atoms, 16 k-points, bands at 2 k-points): 40 s on 16 vCPUs (AMD EPYC).", "Together these used 15 vCPU-minutes."]}}